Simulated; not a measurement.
{"formula": "VSe2", "space_group": "P-3m1", "property": "a calculation that gave no result", "of": "the optical frequencies, with the atoms that move in each", "method": {"name": "lattice dynamics at Γ, starting from the crystal as relaxed in r²SCAN+D4", "program": "our DFT code", "in_general": "The harmonic frequencies at the zone centre of the primitive cell are calculated in the ground state's own method and magnetic order, for a metal or an insulator. They leave out the longitudinal shift, anharmonicity and the rest of the zone, so they can't show that a crystal is stable. Against 15 or more crystals' measurements, r²SCAN's and HSE06's highest frequency was typically 2 or 3% off, more if soft. Our DFT code gives the force constants, or VASP the forces on displaced atoms, from which our own scripts take them. The scripts impose the crystal's symmetry and the acoustic sum rule, and find the modes."}, "notes": ["Its times may leave out other runs that it had begun."], "structure": {"cell": {"a": 3.409, "c": 6.182}, "sites": [["V", "1a", 0, 0, 0], ["Se", "2d", "1/3", "2/3", 0.2474]], "relaxed_in": "r²SCAN+D4", "starting_structure": "a calculated one from the Materials Project"}, "notes_on_the_results": {"notes": ["The electrons, or their response, did not reach self-consistency."]}, "run_times": {"this_calculation": ["Our DFT code, r²SCAN+D4 finite-difference Γ-point phonons with their ground state, with its SCF unconverged, 2 runs (3 atoms, 3,600 k-points, spin-polarised): 5.4 to 8.7 min each on 16 vCPUs (AMD EPYC)."]}}